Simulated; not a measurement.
{"formula": "BaCoTaO5", "space_group": "C2/c", "property": "Bader charges", "method": {"name": "r²SCAN+U (U = 2.3 eV on Co), with Bader's analysis of the density", "program": "our DFT code", "known_error": "In our tests on over 100 crystals, our DFT code's and VASP's mean charges of an element differed by 0.01 e in the median, and by about 0.3 e at most, in perchlorates, where our DFT code's match a calculation with all the electrons."}, "notes": ["A Bader charge is not an oxidation state: in a salt it's usually smaller, and in an alloy it also counts how the atoms share the space.", "Our own script averages the atoms' charges, and gives any maximum of the density on a bond between two like atoms of a non-metal or metalloid to those atoms.", "The values leave out spin–orbit coupling.", "The remaining notes are on the crystal's structure and ground state.", "In our tests on oxides, the gap in r²SCAN with a U missed measured ones by 0.5 eV on average, and was about as often too wide as too narrow.", "r²SCAN+U can choose the wrong magnetic order, or give one to a crystal that really has none."], "structure": {"cell": {"a": 6.89, "b": 9.598, "c": 7.521, "beta": 111.81}, "sites": [["Ba", "4e", 0, 0.3307, 0.25], ["Co", "4e", 0, 0.6843, 0.25], ["Ta", "4a", 0, 0, 0], ["O", "4e", 0, 0.0562, 0.25], ["O", "8f", 0.0826, 0.1932, 0.5967], ["O", "8f", 0.1994, 0.438, 0.9126]], "relaxed_in": "r²SCAN+U (U = 2.3 eV on Co)", "starting_structure": "a calculated one from the Alexandria database"}, "values": {"mean_charges_e": {"Ba": 1.62, "Co": 1.66, "Ta": 3.03, "O": -1.26}, "mean_basin_volumes_Å3": {"Ba": 23.2, "Co": 10.2, "Ta": 9.0, "O": 14.6}}, "ground_state": {"method": "r²SCAN+U", "program": "our DFT code", "energy_above_hull_meV_per_atom": 82, "magnetic_order": "antiferromagnetic"}, "run_times": {"this_property": ["Our DFT code, r²SCAN+U single point with Bader charges (32 atoms, 90 k-points, spin-polarised): 62 s on 16 vCPUs (AMD EPYC)."]}}